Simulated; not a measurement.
{"formula": "La2Pd4Ga3Bi", "space_group": "P-4m2", "property": "electric field gradients and quadrupole couplings", "method": {"name": "r²SCAN", "program": "our DFT code", "known_error": "In our tests on 74 crystals, 83 quadrupole couplings of various elements lay typically 10% from the measured ones, and within 25% four times in five, though small ones can be far off."}, "notes": ["The gradients are for atoms at rest. Vzz is the tensor's principal value of largest size. A coupling is the size of eQVzz/h, for the isotope's tabulated quadrupole moment Q (Stone, IAEA, INDC(NDS)-0833, 2021, and for Bi arXiv:2503.19488). A site's number counts its element's sites in the structure's order. The gradients are calculated with harder PAW data than usual, which can change the gradients at elements other than Bi by about a tenth.", "Spin–orbit coupling is left out, which can move the gradients at and beside Bi. In our tests it moved some heavy elements' by next to nothing, and Bi's in Bi₂Se₃ by over half."], "caution": "Some of these results are doubtful; see the notes after them.", "values": {"sites": {"La": {"Vzz_1e21_V_per_m2": 4.1, "asymmetry": 0.97, "isotope": "139La", "quadrupole_coupling_size_MHz": 20.4, "highest_NQR_line_MHz": 3.93}, "Pd1": {"Vzz_1e21_V_per_m2": 8.1, "asymmetry": 0.0, "isotope": "105Pd", "quadrupole_coupling_size_MHz": 129, "highest_NQR_line_MHz": 38.8}, "Pd2": {"Vzz_1e21_V_per_m2": 8.91, "asymmetry": 0.0, "isotope": "105Pd", "quadrupole_coupling_size_MHz": 142, "highest_NQR_line_MHz": 42.7}, "Pd3": {"Vzz_1e21_V_per_m2": 2.77, "asymmetry": 0.89, "isotope": "105Pd", "quadrupole_coupling_size_MHz": 44.2, "highest_NQR_line_MHz": 11.9}, "Ga1": {"Vzz_1e21_V_per_m2": -7.36, "asymmetry": 0.0, "isotope": "69Ga", "quadrupole_coupling_size_MHz": 30.4, "highest_NQR_line_MHz": 15.2}, "Ga2": {"Vzz_1e21_V_per_m2": -3.47, "asymmetry": 0.1, "isotope": "69Ga", "quadrupole_coupling_size_MHz": 14.3, "highest_NQR_line_MHz": 7.19}, "Bi": {"Vzz_1e21_V_per_m2": -38.2, "asymmetry": 0.0, "Vzz_axis": "along c", "isotope": "209Bi", "quadrupole_coupling_size_MHz": 390, "highest_NQR_line_MHz": 65.0}}}, "structure": {"cell": {"a": 4.484, "c": 10.409}, "sites": [["La", "2g", 0, 0.5, 0.2387], ["Pd", "1a", 0, 0, 0], ["Pd", "1b", 0.5, 0.5, 0], ["Pd", "2g", 0, 0.5, 0.6507], ["Ga", "1c", 0.5, 0.5, 0.5], ["Ga", "2g", 0, 0.5, 0.8877], ["Bi", "1d", 0, 0, 0.5]], "relaxed_in": "r²SCAN", "starting_structure": "a calculated one from the Alexandria database"}, "ground_state": {"method": "r²SCAN", "program": "our DFT code", "energy_above_hull_meV_per_atom": 111, "magnetic_order": "none"}, "notes_on_the_results": {"notes": ["By Löwdin's projections, Bi's p orbital along the axis of Vzz holds 1.23 electrons, and the two across it 1.04 each on average. These counts move charge from anions to cations, so they compare only between sites with like neighbours, and to about 0.03 electron. In our tests an imbalance of under 0.2 electron followed the gradient poorly.", "The gradient at Pd1, Pd2 and Pd3 is what is left of large parts that cancel. In our repeats of gradients over 0.3 × 10²¹ V/m² that passed our other checks, our DFT code's and VASP's sizes differed by over a quarter at 3 of 36 sites of Pd and 12 of 55 of Pt.", "At La, Pd1, Pd2, Pd3, Ga1 and Ga2, a coarser mesh of k-points may change the gradient by up to a quarter, or by 0.04 × 10²¹ V/m² where it is small.", "Where the asymmetry is near 1, Vzz's sign and axis say little."]}, "run_times": {"this_property": ["Our DFT code, r²SCAN single point with electric field gradients (10 atoms, 1,960 k-points, 800 eV cutoff): 3.0 min on 16 vCPUs (Intel Xeon).", "Our DFT code, r²SCAN single point with electric field gradients (10 atoms, 864 k-points, 800 eV cutoff): 6.2 min on 4 vCPUs (Intel Xeon).", "Our DFT code, r²SCAN single point (10 atoms, 432 k-points): 67 s on 4 vCPUs (Intel Xeon).", "Together these used 77 vCPU-minutes."]}}